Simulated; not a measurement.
{"formula": "LaTaON2", "space_group": "Pmc2_1", "property": "refractive index and optical absorption", "method": {"name": "r²SCAN by independent particles, moved to HSE06's gap, without excitons, local fields, phonons or spin–orbit coupling", "program": "dft", "known_error": "In our tests on 54 crystals with direct gaps over 1.2 eV, it missed the refractive index measured below the gap by 3% on average, while Abbe numbers were about a quarter too high, and absorption near the edge was often only half the measured."}, "notes": ["r²SCAN misplaces the f levels of La, so the transitions from or to them are unreliable.", "The onsets share the error of HSE06's gap. In our tests on 25 oxides of early transition metals to which it gave 2 to 4 eV, HSE06 missed the measured gap, mostly an edge of absorption, by 0.4 eV on average, and was usually too wide.", "The remaining notes are on the crystal's structure and ground state.", "The gap in r²SCAN is typically 20 to 30% too narrow, by our tests."], "values": {"refractive_index_at_long_wavelengths": 2.79, "electronic_permittivity": 7.77, "refractive_index_at_589_nm": 3.03, "refractive_index_at_589_nm_by_polarisation": {"along a": 3.26, "along b": 2.85, "along c": 2.96}, "birefringence_at_long_wavelengths": 0.269, "birefringence_at_589_nm": 0.416, "abbe_number": null, "onset_of_direct_absorption_at_1_per_μm_eV": 2.6, "onset_above_band_gap_eV": 0.58, "onset_of_direct_absorption_at_10_per_μm_eV": 3.12, "direct_absorption_at_589_nm_per_μm": 0, "efficiency_of_an_ideal_solar_cell_0.5_μm_thick_by_direct_absorption_percent": 7.9}, "structure": {"cell": {"a": 4.083, "b": 5.685, "c": 5.747}, "sites": [["La", "2a", 0, 0.2477, 0], ["Ta", "2b", 0.5, 0.2594, 0.4846], ["O", "2b", 0.5, 0.0583, 0.1437], ["N", "2a", 0, 0.2185, 0.4501], ["N", "2b", 0.5, 0.4587, 0.7545]], "relaxed_in": "r²SCAN", "starting_structure": "a calculated one from the Open Quantum Materials Database"}, "ground_state": {"method": "r²SCAN", "program": "dft", "energy_above_hull_meV_per_atom": 11, "magnetic_order": "none"}, "notes_on_the_results": {"notes": ["Every transition is moved up by 0.60 eV, which makes the least direct gap 2.46 eV, as in HSE06. The band gap in HSE06 is 2.02 eV, and without phonons nothing is absorbed between the two.", "The transition across r²SCAN's least direct gap, at Γ, is forbidden or nearly so: its Kane energy 2|p|²/m is under 0.01 eV. The first transition at that point whose mean Kane energy is 1 eV or more lies 0.39 eV higher.", "Some polarisation reaches 1 per μm at 2.58 eV, and at 2.76 eV all of them do, a spread of 0.18 eV. By axis, it is first reached at 2.58 eV along a, 2.76 eV along b and 2.62 eV along c.", "Up to 9 eV, the mean ε₂, smoothed by 0.1 eV, has peaks of 9.1 at 3.8 eV, 8.2 at 4.7 eV and 6.5 at 7.8 eV.", "The mean index rises by 0.2953 from 656 to 486 nm, for an Abbe number of 6.9, which doesn't count, since the crystal absorbs at or near those wavelengths.", "Sunlight (AM1.5G) offers 14.2 mA/cm² above the band gap of 2.02 eV, of which a film 500 nm thick on a mirror, with no reflection at its front, absorbs 5.1 by direct transitions. With only the radiative loss of a perfect absorber with that gap, a film's efficiency would be 7.9%. With so indirect a gap a real film also absorbs with a phonon's help, as silicon does, and could be far more efficient.", "The remaining notes are on the crystal's structure and ground state.", "The crystal lies 11 meV per atom above another structure of this formula, one from OQMD in space group P1."]}, "run_times": {"this_property": ["HSE06 single point with band energies (10 atoms, 175 k-points, bands at 7 k-points): 25 s on 16 vCPUs (AMD EPYC).", "r²SCAN single point with independent-particle optics (10 atoms, 128 k-points, 104 bands, k·p interpolation between the k-points): 48 s on 4 vCPUs (AMD EPYC).", "r²SCAN single point with independent-particle optics (10 atoms, 128 k-points, 1 k-point for the optics, 49 empty bands): 16 s on 4 vCPUs (AMD EPYC).", "Together these used 11 vCPU-minutes."]}}